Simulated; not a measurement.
{"formula": "Li4InAsO6", "space_group": "C2", "property": "point defect", "of": {"defect": "N on O's site", "site": ["O", "4c", 0.2166, 0.2977, 0.7289]}, "method": {"name": "DD-RSH-CAM supercell at one k-point, with the atoms held where r²SCAN left them after a search in PBEsol, and corrected for its size", "program": "VASP 6.6.1, with our DFT code for the band gap and the permittivities, and pydefect 0.10.1 for the correction", "known_error": "Four deep acceptors' levels were 0.4 to 1.2 eV deeper than measured."}, "notes": ["Each charge's spin was chosen at a k-point that splits degenerate levels, and in PBEsol unless another came close there, so a higher one may be the true one. Only the nearest neighbours are listed, so longer bonds may be left out.", "In our tests on nine oxides of Zn, Cd or main-group metals, DD-RSH-CAM's gap was always wider than the measured one, by 0.7 eV on average. So this gap may be too wide, and levels may lie nearer one edge or both than is given.", "The remaining notes are on the crystal's structure and ground state.", "The gap in r²SCAN is typically 20 to 30% too narrow, by our tests."], "caution": "Some of these results are doubtful; see the notes after them.", "values": {"host_band_gap_eV": 6.73, "stable_charges": [1, 0, -1], "transition_levels": [{"charges": "+1/0", "above_valence_band_eV": 2.34, "below_conduction_band_eV": 4.39}, {"charges": "0/-1", "above_valence_band_eV": 3.72, "below_conduction_band_eV": 3.01}]}, "structure": {"cell": {"a": 5.172, "b": 9.079, "c": 5.083, "beta": 109.05}, "sites": [["Li", "2a", 0, 0, 0], ["Li", "2a", 0, 0.2927, 0], ["Li", "2a", 0, 0.6666, 0], ["Li", "2b", 0, 0.819, 0.5], ["In", "2b", 0, 0.4836, 0.5], ["As", "2b", 0, 0.152, 0.5], ["O", "4c", 0.218, 0.0094, 0.729], ["O", "4c", 0.2222, 0.1524, 0.2791], ["O", "4c", 0.2166, 0.2977, 0.7289]], "relaxed_in": "r²SCAN", "starting_structure": "a calculated one from the Open Quantum Materials Database"}, "ground_state": {"method": "r²SCAN", "program": "our DFT code", "energy_above_hull_meV_per_atom": 89, "magnetic_order": "none"}, "notes_on_the_results": {"notes": ["Charges from +1 to −1 were calculated, in a supercell of 96 atoms whose images lie 10.2 Å apart. There, at one mean-value k-point, away from Γ, VASP relaxed 13 defect structures with PBEsol, and then, with r²SCAN, the best at each charge that the defect held. A relaxation stops, often at its first step in the second functional, once it is predicted to gain under 4 meV more in the first or 8 meV in the second, and that gain is counted. One that runs out of steps may have up to 50 meV left. The size correction (after Kumagai and Oba) uses a static permittivity of 12.1 to 18.3 by axis. Of three sites it is on the one that is lowest at a charge of −1, by 0.00 and 0.06 eV in PBEsol. Its other charges were started only there, and on another site its levels may differ.", "VASP then ran DD-RSH-CAM on three of the defect's structures and on the perfect cell, with the atoms held. Those are the states that were stable in r²SCAN or might become so, and the hybrid hasn't tested any other charge. The valence-band top is the perfect cell's highest level, moved by r²SCAN's step from its k-point to the true top, and the gap of 6.7 eV is DD-RSH-CAM's by our DFT code. DD-RSH-CAM's share of exact exchange falls from 100% at short range to 30% at long range, which is the inverse of the crystal's electronic permittivity, and is half way between at 0.3 Å.", "As the Fermi level rises through the gap, the defect's charge goes from +1 to 0, then −1. (+1/0) lies 2.34 eV above the valence-band top and 4.39 eV below the conduction-band bottom. (0/−1) lies 3.72 eV above the valence-band top and 3.01 eV below the conduction-band bottom.", "Counting from the valence-band top, the study from r²SCAN's energies, in HSE06's gap of 4.9 eV, has (+1/0) at 1.18 eV; (0/−1) at 2.37 eV. That puts (+1/0) 3.71 eV and (0/−1) 2.52 eV below HSE06's conduction-band bottom.", "At a charge of −1, it has 1 As at 1.83 Å, 4 Li at 2.01 to 2.24 Å and 1 In at 2.09 Å, where O had 1 As at 1.87 Å, 3 Li at 2.04 to 2.16 Å and 1 In at 2.15 Å. At a charge of 0, with one unpaired electron and 77% of the atoms' spin on one N, it has 1 As at 1.91 Å, 4 Li at 2.08 to 2.40 Å and 1 In at 2.18 Å, where O had 1 As at 1.87 Å, 4 Li at 2.04 to 2.47 Å and 1 In at 2.15 Å. At a charge of +1, with two unpaired electrons and 73% of the atoms' spin on one N, it has 1 As at 1.92 Å, 3 Li at 2.17 to 2.29 Å and 1 In at 2.29 Å, where O had 1 As at 1.87 Å, 3 Li at 2.04 to 2.16 Å and 1 In at 2.15 Å.", "At a charge of −1, DD-RSH-CAM leaves a force of 0.8 eV/Å, net of any in the perfect cell, on an atom, so that state might gain up to some tenths of an eV by relaxing."]}, "run_times": {"this_property": ["Our DFT code, r²SCAN DFPT permittivity and Born charges with their ground state (12 atoms, 100 k-points, further k-points of its own for the field's response): 10 s on 16 vCPUs (Intel Xeon).", "Our DFT code, RPA@r²SCAN dielectric matrix at one q-point with its ground state (12 atoms, 5 k-points, 1,012 empty bands, 150 eV screening cutoff): 14 s on 16 vCPUs (AMD EPYC).", "Our DFT code, DD-RSH-CAM single point (12 atoms, 48 k-points): 3.0 min on 16 vCPUs (Intel Xeon).", "Our DFT code, DD-RSH-CAM's screened stand-in single point with band energies (12 atoms, 48 k-points, bands at 1 k-point): 2.5 min on 16 vCPUs (AMD EPYC).", "Our DFT code, r²SCAN single point (12 atoms, 100 k-points): 17 s on 4 vCPUs (Intel Xeon).", "Our DFT code, HSE06 single point with band energies (12 atoms, 48 k-points, bands at 1 k-point): 2.2 min on 16 vCPUs (Intel Xeon).", "Our DFT code, r²SCAN single point with band energies (12 atoms, 192 k-points, bands at 4 k-points): 28 s on 4 vCPUs (Intel Xeon).", "Our DFT code, r²SCAN DFPT Γ-point phonons, permittivity and Born charges with their ground state (12 atoms, 100 k-points, further k-points of its own for the field's response): 37 s on 16 vCPUs (Intel Xeon).", "pydefect, finite-size charge corrections, 14 runs: 1 to 2 s each on 4 vCPUs (AMD EPYC), summing to 26 s.", "Its runs, timed or not, include those on the perfect crystal, and the semilocal search for the defect's structures."]}}